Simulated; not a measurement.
{"formula": "Sc3MgC", "space_group": "Pm-3m", "property": "Raman spectrum", "method": {"name": "harmonic modes at Γ, from force constants by displacements in r²SCAN", "program": "The DFT code, with our own scripts for the modes and their symmetries", "known_error": "In our tests on 8 metals, half of 23 measured Raman lines were met within 2.1%, but three were 13 to 15% off."}, "notes": ["Scattering by magnons is left out.", "The k-points can move a metal's low modes far: in our tests a denser mesh raised one by half in one metal, and made a large imaginary one real in another."], "caution": "The crystal's structure or ground state is in some doubt; see the notes after the results.", "values": {"lines_allowed_by_symmetry": 0, "strongest_line_cm-1": null, "strongest_line_percent_of_area": null, "strongest_line_efficiency_1e-9_per_cm_per_sr": 0, "total_efficiency_1e-9_per_cm_per_sr": 0, "lines": [], "optical_modes_by_where_symmetry_allows_them": {"infrared": "3T1u", "neither Raman nor infrared": "T2u"}}, "structure": {"cell": {"a": 4.608}, "sites": [["Sc", "3c", 0, 0.5, 0.5], ["Mg", "1a", 0, 0, 0], ["C", "1b", 0.5, 0.5, 0.5]], "relaxed_in": "r²SCAN", "starting_structure": "a calculated one, made by putting other elements into a structure from the Materials Project or the Crystallography Open Database and relaxing it with the learned potential PET-OMat"}, "ground_state": {"method": "r²SCAN", "program": "dft", "energy_above_hull_meV_per_atom": 0, "magnetic_order": "ferromagnetic"}, "notes_on_the_results": {"notes": ["There is no first-order Raman line. Weaker scattering by pairs of phonons isn't calculated.", "A separate calculation of its harmonic spectrum, by frozen waves, found no imaginary mode at its own wavevectors.", "The remaining notes are on the crystal's structure and ground state.", "DFT often gives a metal weak moments that the real one lacks, so this one's may not be real."]}, "run_times": {"this_property": ["r²SCAN finite-difference Γ-point phonons with their ground state (5 atoms, 11×11×11 k-mesh, spin-polarised): 5.5 min on 16 vCPUs (Intel Xeon)."]}}